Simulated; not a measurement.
{"formula": "LaPS", "space_group": "Pnma", "property": "phonon spectrum", "method": {"name": "harmonic phonons by finite displacements in r²SCAN", "program": "The DFT code for the forces and phonopy 4.13 for the interpolation, with our own scripts for the force constants and sums", "known_error": "In our tests on crystals that r²SCAN makes metals without moments, the entropy at 298 K was typically 2% from the measured one and at worst 13% too low (13 crystals), the highest optical frequency at Γ, without any longitudinal shift, typically 4% and at worst 14% (14), and the zone's boundary wasn't tested."}, "notes": ["The force constants are from frozen waves at 8 distinct wavevectors, on a superlattice that is at least 7 Å across. The softest waves were calculated again with more k-points.", "The electrons are smeared by 0.15 eV, which weakens any anomaly that comes from the Fermi surface.", "On a superlattice under 10 Å across the displacements may be off by 5% or more, since it has few of the long waves on which they rest.", "The sums over the modes are given whether or not the crystal survives to each temperature, and leave out anharmonicity, thermal expansion and the electrons' part.", "The k-points can move a metal's low modes far: in our tests a denser mesh raised one by half in one metal, and made a large imaginary one real in another.", "An instability that the Fermi surface causes between the calculated wavevectors could be missed, as could a weak one to a uniform strain.", "The Debye temperature is that of a Debye spectrum with the same mean frequency, and can lie far from the usual one, which rests on the sound waves.", "The dispersion's lines are in the reciprocal axes of the conventional cell, and run from Γ up to the wave that doubles the primitive cell. A point with * is interpolated, which is least sure for the lowest branches, and can make a real mode imaginary. On a superlattice under 10 Å across, a low mode with * can be off by half or more, as one was in our test of HfVGe.", "Wavevectors q are in the reciprocal axes of the conventional cell.", "The remaining notes are on the crystal's structure and ground state.", "A crystal with this formula and space group has been made, but this one began from another, predicted structure, and needn't have the same arrangement of atoms."], "caution": "Some of these results are doubtful; see the notes after them.", "structure": {"cell": {"a": 17.561, "b": 3.849, "c": 4.075}, "sites": [["La", "4c", 0.1427, 0.25, 0.2129], ["P", "4c", 0.0042, 0.25, 0.67], ["S", "4c", 0.3143, 0.25, 0.2162]], "relaxed_in": "r²SCAN", "starting_structure": "a guess, made by putting other elements into another crystal's structure, and relaxing or resizing it with learned potentials"}, "values": {"has_imaginary_modes": false, "highest_frequency_cm-1": 373, "optical_frequencies_at_gamma_cm-1": [46, 51, 54, 55, 75, 76, 90, 97, 120, 121, 122, 124, 138, 197, 207, 208, 222, 223, 225, 225, 227, 227, 227, 230, 235, 243, 243, 245, 253, 253, 257, 367, 367], "frequencies_at_zone_boundary_cm-1": {"q = (1/2, 0, 0)": [26, 26, 28, 28, 48, 48, 70, 70, 70, 70, 121, 121, 122, 122, 124, 124, 199, 199, 216, 216, 225, 225, 226, 226, 228, 228, 237, 237, 240, 240, 244, 244, 253, 253, 359, 359], "q = (1/2, 0, 1/2)": [77, 77, 100, 100, 102, 102, 105, 105, 125, 125, 136, 136, 165, 165, 170, 170, 189, 189, 196, 196, 216, 216, 234, 234, 234, 234, 247, 247, 261, 261, 291, 291, 292, 292, 373, 373], "q = (0, 0, 1/2)": [77, 77, 100, 100, 102, 102, 105, 105, 125, 125, 136, 136, 165, 165, 170, 170, 189, 189, 197, 197, 215, 215, 234, 234, 234, 234, 247, 247, 261, 261, 290, 290, 293, 293, 373, 373], "q = (0, 1/2, 0)": [90, 90, 92, 92, 104, 104, 104, 104, 167, 167, 169, 169, 192, 192, 192, 192, 201, 201, 202, 202, 229, 229, 231, 231, 245, 245, 246, 246, 279, 279, 280, 280, 289, 289, 289, 289], "q = (1/2, 1/2, 0)": [91, 91, 91, 91, 104, 104, 104, 104, 168, 168, 168, 168, 192, 192, 192, 192, 202, 202, 202, 202, 230, 230, 230, 230, 246, 246, 246, 246, 280, 280, 280, 280, 289, 289, 289, 289], "q = (0, 1/2, 1/2)": [93, 93, 93, 93, 116, 116, 119, 119, 130, 130, 133, 133, 189, 189, 189, 189, 208, 208, 211, 211, 219, 219, 221, 221, 230, 230, 232, 232, 250, 250, 252, 252, 263, 263, 264, 264], "q = (1/2, 1/2, 1/2)": [93, 93, 93, 93, 117, 117, 117, 117, 132, 132, 132, 132, 189, 189, 189, 189, 209, 209, 209, 209, 220, 220, 220, 220, 231, 231, 231, 231, 251, 251, 251, 251, 264, 264, 264, 264]}, "dispersion_cm-1": {"(ζ, 0, 0)": {"ζ = 0": [0, 0, 0, 46, 51, 54, 55, 75, 76, 90, 97, 120, 121, 122, 124, 138, 197, 207, 208, 222, 223, 225, 225, 227, 227, 227, 230, 235, 243, 243, 245, 253, 253, 257, 367, 367], "ζ = 1/4*": [13, 14, 24, 39, 40, 61, 62, 69, 75, 77, 110, 120, 121, 121, 124, 133, 203, 204, 207, 221, 223, 225, 225, 226, 227, 227, 229, 237, 241, 244, 244, 253, 253, 253, 363, 363], "ζ = 1/2": [26, 26, 28, 28, 48, 48, 70, 70, 70, 70, 121, 121, 122, 122, 124, 124, 199, 199, 216, 216, 225, 225, 226, 226, 228, 228, 237, 237, 240, 240, 244, 244, 253, 253, 359, 359]}, "(0, ζ, 0)": {"ζ = 0": [0, 0, 0, 46, 51, 54, 55, 75, 76, 90, 97, 120, 121, 122, 124, 138, 197, 207, 208, 222, 223, 225, 225, 227, 227, 227, 230, 235, 243, 243, 245, 253, 253, 257, 367, 367], "ζ = 1/4*": [50, 68, 79, 79, 81, 83, 96, 113, 133, 134, 135, 135, 136, 138, 180, 181, 197, 204, 210, 219, 225, 227, 228, 231, 234, 239, 245, 248, 252, 252, 263, 263, 270, 271, 331, 331], "ζ = 1/2": [90, 90, 92, 92, 104, 104, 104, 104, 167, 167, 169, 169, 192, 192, 192, 192, 201, 201, 202, 202, 229, 229, 231, 231, 245, 245, 246, 246, 279, 279, 280, 280, 289, 289, 289, 289]}, "(0, 0, ζ)": {"ζ = 0": [0, 0, 0, 46, 51, 54, 55, 75, 76, 90, 97, 120, 121, 122, 124, 138, 197, 207, 208, 222, 223, 225, 225, 227, 227, 227, 230, 235, 243, 243, 245, 253, 253, 257, 367, 367], "ζ = 1/4*": [49, 69, 70, 73, 80, 83, 92, 103, 111, 118, 127, 127, 134, 136, 143, 146, 190, 202, 208, 218, 222, 225, 227, 230, 235, 238, 239, 241, 241, 244, 263, 265, 277, 277, 370, 370], "ζ = 1/2": [77, 77, 100, 100, 102, 102, 105, 105, 125, 125, 136, 136, 165, 165, 170, 170, 189, 189, 197, 197, 215, 215, 234, 234, 234, 234, 247, 247, 261, 261, 290, 290, 293, 293, 373, 373]}}, "density_of_states": {"bin_width_cm-1": 20, "percent_of_modes": [0, 0, 1, 4, 9, 8, 9, 7, 3, 6, 11, 13, 13, 8, 3, 1, 1, 1, 1]}, "mean_frequency_cm-1": 190, "mean_frequency_by_element_cm-1": {"La": 121, "P": 219, "S": 229}, "debye_temperature_of_the_mean_frequency_K": 364, "widest_gap_cm-1": 0, "zero_point_energy_meV_per_atom": 35.3, "vibrational_free_energy_meV_per_atom": {"50 K": 35, "100 K": 32, "200 K": 16, "298 K": -11, "600 K": -135, "1000 K": -358}, "vibrational_entropy_J_per_K_mol_atoms": {"50 K": 2.4, "100 K": 9.0, "200 K": 21.5, "298 K": 30.3, "600 K": 47.1, "1000 K": 59.7}, "isochoric_heat_capacity_J_per_K_mol_atoms": {"50 K": 5.5, "100 K": 14.1, "200 K": 21.1, "298 K": 23.1, "600 K": 24.5, "1000 K": 24.8}, "isochoric_specific_heat_at_298_K_J_per_g_K": 0.343, "mean_on_site_force_constant_N_per_m": {"La": 138, "P": 96, "S": 103}, "rms_displacement_along_one_axis_at_298_K_Å": {"La": 0.076, "P": 0.092, "S": 0.082}, "rms_displacement_along_one_axis_at_0_K_Å": {"La": 0.034, "P": 0.053, "S": 0.05}, "rms_displacement_by_axis_at_298_K_Å": {"La": {"a": 0.087, "b": 0.067, "c": 0.071}, "P": {"a": 0.088, "b": 0.09, "c": 0.097}, "S": {"a": 0.092, "b": 0.076, "c": 0.078}}}, "ground_state": {"method": "r²SCAN", "program": "dft", "energy_above_hull_meV_per_atom": 62, "magnetic_order": "none"}, "notes_on_the_results": {"notes": ["The zone's boundary is listed only where a wave doubles the cell. The softest mode there has 71% of its kinetic energy on La, 16% on S and 13% on P, and moves the atoms mostly along c.", "The spectrum has no gap wider than 6 cm⁻¹.", "It's calculated as a metal, without LO–TO splitting, so if the real crystal has a gap, the top of each band of modes may be too low.", "The remaining notes are on the crystal's structure and ground state.", "The crystal lies 62 meV per atom above another structure of this formula, one from the Materials Project in space group Pnma too but with its atoms arranged differently.", "The ground state's bands, in r²SCAN, touch or overlap only slightly, and that functional can close a real gap."]}, "run_times": {"this_property": ["r²SCAN single point (12 atoms, 240 k-points): 31 s on 4 vCPUs (Intel Xeon).", "r²SCAN single point, 57 runs: from 21 s (12 atoms, 240 k-points) to 2.7 min (24 atoms, 256 k-points) on 16 vCPUs, summing to 55 min.", "phonopy, phonon spectrum and thermal properties from given force constants (12 atoms): 2 s on 4 vCPUs (Intel Xeon).", "phonopy, phonon density of states from given force constants (12 atoms): 2 s on 4 vCPUs (Intel Xeon).", "phonopy, phonon dispersion from given force constants (12 atoms): 1 s on 4 vCPUs (Intel Xeon).", "Together these used 15 vCPU-hours."]}}